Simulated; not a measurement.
{"formula": "Y4Fe4Ga", "space_group": "C2/m", "property": "magnetic moments under pressure", "method": {"name": "r²SCAN, from cells of slightly less and more volume with the shape and atoms relaxed, at 0 K", "program": "dft", "known_error": "In our tests of r²SCAN on three strongly magnetic metals, the net moment's fall with pressure was within 12% of the measured one in two of them, but three times too small in YFe₂, and in 29 crystals whose d ln m/d ln V was 1 or more, another meta-GGA found no magnetic order in half, and typically differed by a factor of two in the rest."}, "notes": ["The remaining notes are on the crystal's structure and ground state.", "r²SCAN puts the magnetic metals Cr, Fe and Co too low in energy beside many of their compounds, so one that has been made can seem unstable, most of all where that element is among its competing phases.", "r²SCAN can give a metal moments that are too large, or that the real one lacks, and can choose the wrong order."], "caution": "The crystal's structure or ground state is in some doubt; see the notes after the results.", "structure": {"cell": {"a": 10.58, "b": 4.304, "c": 8.607, "beta": 107.63}, "sites": [["Y", "4i", 0.1059, 0, 0.3805], ["Y", "4i", 0.2316, 0, 0.8362], ["Fe", "4i", 0.4059, 0, 0.3845], ["Fe", "4i", 0.4677, 0, 0.1401], ["Ga", "2a", 0, 0, 0]], "relaxed_in": "r²SCAN", "starting_structure": "a guess, made by putting other elements into another crystal's structure, and relaxing or resizing it with learned potentials"}, "values": {"log_moment_slope_with_log_volume": 0.91, "hydrostatic_bulk_modulus_GPa": 65.5}, "ground_state": {"method": "r²SCAN", "program": "dft", "energy_above_hull_meV_per_atom": 165, "magnetic_order": "antiferromagnetic"}, "notes_on_the_results": {"notes": ["With 2% less and more volume (steps of 0.02 in ln V), and the shape and atoms relaxed, in the same magnetic order, the pressure changes by +1.36 and −1.26 GPa, which is a bulk modulus of 65.5 GPa. Each 1% of volume changes a by 0.41%, b by 0.26% and c by 0.30%, and the angles too.", "The integral of the spin density's size, which is 1.46 μB per atom, changes by −1.87% when squeezed and by +1.77% when stretched, so d ln m/d ln V is 0.91.", "The remaining notes are on the crystal's structure and ground state.", "In its magnetic order, a distortion shifts atoms by up to 0.01 Å, which is averaged out in the structure that is given."]}, "run_times": {"this_property": ["r²SCAN relaxation in a fixed cell, 9 runs (18 atoms, 270 k-points, spin-polarised): from 74 s (2 steps) to 7.3 min (4 steps) on 16 vCPUs, summing to 35 min."]}}